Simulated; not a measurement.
{"formula": "CsNaAgBr3", "space_group": "P2_1/m", "property": "electric field gradients and quadrupole couplings", "method": {"name": "r²SCAN+rVV10", "program": "dft", "known_error": "In our tests on 74 crystals, 83 quadrupole couplings of various elements lay typically 10% from the measured ones, and within 25% four times in five, though small ones can be far off."}, "notes": ["The gradients are for atoms at rest. Vzz is the tensor's principal value of largest size. A coupling is the size of eQVzz/h, for the isotope's tabulated quadrupole moment Q (Stone, IAEA, INDC(NDS)-0833, 2021). A site's number counts its element's sites in the structure's order.", "The remaining notes are on the crystal's structure and ground state.", "r²SCAN+rVV10 puts Cu's and Ag's filled d levels too high, so such a compound's gap is typically 1 to 2 eV too narrow, and can close."], "caution": "Some of these results are doubtful; see the notes after them.", "structure": {"cell": {"a": 9.264, "b": 4.419, "c": 10.129, "beta": 108.96}, "sites": [["Cs", "2e", 0.2187, 0.25, 0.2434], ["Na", "2e", 0.6618, 0.25, 0.1304], ["Ag", "2e", 0.0823, 0.25, 0.5943], ["Br", "2e", 0.1097, 0.25, 0.8638], ["Br", "2e", 0.5259, 0.25, 0.8322], ["Br", "2e", 0.7699, 0.25, 0.459]], "relaxed_in": "r²SCAN+rVV10", "starting_structure": "a calculated one from the Alexandria database"}, "values": {"sites": {"Cs": {"Vzz_1e21_V_per_m2": -3.92, "asymmetry": 0.15, "isotope": "133Cs", "quadrupole_coupling_size_MHz": 0.325, "highest_NQR_line_MHz": 0.069}, "Na": {"Vzz_1e21_V_per_m2": -0.23, "asymmetry": 0.96, "isotope": "23Na", "quadrupole_coupling_size_MHz": 0.573, "highest_NQR_line_MHz": 0.328}, "Ag": {"Vzz_1e21_V_per_m2": -2.45, "asymmetry": 0.23}, "Br1": {"Vzz_1e21_V_per_m2": 14.2, "asymmetry": 0.2, "Vzz_axis": "towards a neighbouring Ag", "isotope": "79Br", "quadrupole_coupling_size_MHz": 106, "highest_NQR_line_MHz": 53.2}, "Br2": {"Vzz_1e21_V_per_m2": -0.63, "asymmetry": 0.19, "Vzz_axis": "at 24° to its shortest bond (to Na)", "isotope": "79Br", "quadrupole_coupling_size_MHz": 4.68, "highest_NQR_line_MHz": 2.35}, "Br3": {"Vzz_1e21_V_per_m2": -14.3, "asymmetry": 0.52, "Vzz_axis": "at 76° to its shortest bond (to Ag)", "isotope": "79Br", "quadrupole_coupling_size_MHz": 107, "highest_NQR_line_MHz": 55.8}}}, "ground_state": {"method": "r²SCAN+rVV10", "program": "dft", "energy_above_hull_meV_per_atom": 35, "magnetic_order": "none"}, "notes_on_the_results": {"notes": ["By Löwdin's projections, Br1's p orbital along the axis of Vzz holds 1.79 electrons, and the two across it 1.88 each on average; Br2's p orbital along the axis of Vzz holds 1.90 electrons, and the two across it 1.87 each on average; Br3's p orbital along the axis of Vzz holds 1.88 electrons, and the two across it 1.80 each on average. These counts move charge from anions to cations, so they compare only between sites with like neighbours, and to about 0.03 electron. In our tests an imbalance of under 0.2 electron followed the gradient poorly.", "Where the asymmetry is near 1, Vzz's sign and axis say little."]}, "run_times": {"this_property": ["r²SCAN+rVV10 single point with electric field gradients (12 atoms, 100 k-points): 11 s on 16 vCPUs (Intel Xeon).", "r²SCAN+rVV10 single point (12 atoms, 100 k-points): 21 s on 16 vCPUs (Intel Xeon).", "Together these used 8.5 vCPU-minutes."]}}